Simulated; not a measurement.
{"formula": "Zr2CS", "space_group": "R3m", "property": "optical response and colour of a metal", "method": {"name": "r²SCAN", "program": "dft", "known_error": "In our tests on 21 metals, its reflectance near 633 nm missed the measured one by 4 percentage points in the median, but by 19 to 28 in copper, TiN and AuAl₂, and in an earlier test by 38 in VN."}, "notes": ["The spectrum is that of independent particles, without local fields or spin–orbit coupling. The free electrons' damping isn't calculated, but taken as 0.1 eV. The transitions between bands are smeared by 0.1 eV, and their lifetimes, which would smooth peaks and dips, are left out.", "A reflectance is a flat surface's at normal incidence, and the colour is that of its mirror reflection in daylight. They and ε are means over polarisations. The film is free-standing and has that mean ε, and the sunlight is AM1.5G. The sphere is far smaller than the wavelength, and a value for a range is a mean over photon energy. The dip is the lowest clear local minimum from 390 to 750 nm, and its place is only rough."], "caution": "Some of these results are doubtful; see the notes after them.", "values": {"unscreened_plasma_energy_of_free_electrons_eV": null, "polarisation_of_plasmon_and_onset": "none, as they are those of the mean ε", "lowest_plasmon_eV": null, "interband_onset_eV": null, "reflectance_percent": {"450 nm": 34, "550 nm": 40, "633 nm": 45, "650 nm": 46}, "permittivity_at_633_nm": {"ε1": 2.5, "ε2": 13}, "dip_in_reflectance": {"wavelength_nm": 410, "reflectance_percent": 34}, "interband_ε2": {"0.5 eV": 21, "0.75 eV": 39, "1 eV": 41, "1.25 eV": 30, "1.5 eV": 20, "2 eV": 13, "3 eV": 9.4, "5 eV": 9.0}, "colour_CIELAB": {"L*": 70, "a*": 2, "b*": 7, "C*": 8}, "sunlight_absorbed_by_an_opaque_piece_percent": 51, "daylight_through_a_10_nm_film_percent": 38, "width_of_hyperbolic_range_eV": 0.0, "absorption_of_a_small_sphere_in_water_um2_per_um3": {"400 to 700 nm": 16, "700 to 1350 nm": 5.6}, "mean_interband_ε2_from_800_to_2500_nm": 32}, "structure": {"cell": {"a": 3.41, "c": 18.464}, "sites": [["Zr", "3a", 0, 0, 0], ["Zr", "3a", 0, 0, 0.1987], ["C", "3a", 0, 0, 0.5951], ["S", "3a", 0, 0, 0.7657]], "relaxed_in": "r²SCAN", "starting_structure": "a calculated one from the Alexandria database"}, "ground_state": {"method": "r²SCAN", "program": "dft", "energy_above_hull_meV_per_atom": 23, "magnetic_order": "none"}, "notes_on_the_results": {"notes": ["In this method it is a semimetal, whose few free carriers depend on how the Fermi level is smeared. Their plasma energy comes out about 1.3 eV (1.5 across c and 1.0 along c), which is too rough to count as a value, and the plasmon gets none either.", "Up to 8 eV, the mean ε₂ of the transitions between bands has local peaks of 48 at 0.9 eV and 13 at 4.4 eV. It is already over 1 at 0.3 eV, the lowest energy that is looked at, so no onset is given.", "At 633 nm, depending on the polarisation, it reflects 46% across c and 42% along c, a contrast of 4 points.", "The absorption of a small sphere of it in water has no strong, clear peak between 0.5 and 5 eV, but rises to 41 μm² per μm³ by 5 eV. The sphere's plasmon needs ε₁ near −3.5 and a small ε₂.", "From 1.20 eV to 1.94 eV, ε₁ is negative for one polarisation and positive for another. But to count as hyperbolic it has to be larger in size than ε₂ in both, and no such range is 0.05 eV wide. Within that stretch it comes nearest at 1.44 eV, where ε is −3.5 + 23i across c and 8.8 + 20i along c.", "The remaining notes are on the crystal's structure and ground state.", "The crystal lies 23 meV per atom above another structure of this formula, a measured one (COD 9008972) in space group P6_3/mmc."]}, "run_times": {"this_property": ["r²SCAN single point with independent-particle optics (4 atoms, 1,323 k-points, 48 bands, k·p interpolation between the k-points): 31 s on 4 vCPUs (AMD EPYC)."]}}